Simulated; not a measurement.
{"formula": "NdPtIn", "space_group": "P-62m", "property": "electric field gradients and quadrupole couplings", "method": {"name": "r²SCAN", "program": "our DFT code", "known_error": "These runs use's own PAW data, which differ from the ground state's."}, "notes": ["The gradients are for atoms at rest. Vzz is the tensor's principal value of largest size. A coupling is the size of eQVzz/h, for the isotope's tabulated quadrupole moment Q (Stone, IAEA, INDC(NDS)-0833, 2021). A site's number counts its element's sites in the structure's order.", "Spin–orbit coupling is left out, which can move the gradients at and beside Pt and In. In our tests it moved some heavy elements' by next to nothing, and Bi's in Bi₂Se₃ by over half.", "In our tests on five metals of lanthanides with 4f in the core, each relaxed in both codes, our DFT code's and VASP's gradients at atoms other than the lanthanide and Pt differed by up to a quarter, and small ones and their asymmetries by more.", "Any hyperfine field from the 4f moments of Nd is left out.", "The remaining notes are on the crystal's structure and ground state.", "Nd is calculated as trivalent, with its 4f electrons held in the core, so their moment and levels are left out. Its PAW file is pslibrary's, regenerated with an added f projector that was set by agreement with VASP.", "The ground state's values with spin–orbit coupling are our DFT code's without it, plus the changes that VASP finds in r²SCAN, since our DFT code can't add it with our PAW files that hold 4f electrons in the core."], "caution": "Some of these results are doubtful; see the notes after them.", "structure": {"cell": {"a": 7.695, "c": 4.044}, "sites": [["Nd", "3f", 0.4113, 0, 0], ["Pt", "1a", 0, 0, 0], ["Pt", "2d", "1/3", "2/3", 0.5], ["In", "3g", 0.7483, 0, 0.5]], "relaxed_in": "r²SCAN", "starting_structure": "a calculated one from the Materials Project"}, "values": {"sites": {"Nd": {"Vzz_1e21_V_per_m2": null}, "Pt1": {"Vzz_1e21_V_per_m2": 10.3, "asymmetry": 0.0, "Vzz_axis": "along c"}, "Pt2": {"Vzz_1e21_V_per_m2": 40.1, "asymmetry": 0.0, "Vzz_axis": "along c"}, "In": {"Vzz_1e21_V_per_m2": -0.78, "asymmetry": 0.49, "isotope": "115In", "quadrupole_coupling_size_MHz": 14.6, "highest_NQR_line_MHz": 2.38}}}, "ground_state": {"method": "r²SCAN", "program": "our DFT code", "energy_above_hull_meV_per_atom": 0, "magnetic_order_without_4f_moments": "none"}, "notes_on_the_results": {"notes": ["In 10²¹ V/m², Vzz comes out as −4.19 (asymmetry 0.01) at Nd. That isn't given as a value, since the 4f electrons are frozen as a round shell, which leaves out their own gradient.", "By Löwdin's projections in our DFT code, Pt1's d orbitals hold 9.04 electrons, and dxy + dx²−y² − (dxz + dyz)/2 − dz² is +0.04, with z along the axis of Vzz; Pt2's d orbitals hold 9.04 electrons, and dxy + dx²−y² − (dxz + dyz)/2 − dz² is 0.00, with z along the axis of Vzz. These counts move charge from anions to cations, so they compare only between sites with like neighbours, and to about 0.03 electron. A positive imbalance makes Vzz more positive, but uneven p orbitals, which aren't counted, often outweigh it.", "The gradient at Pt1 and Pt2 is what is left of large parts that cancel.", "At In, a coarser mesh of k-points may change the gradient by up to a quarter, or by 0.04 × 10²¹ V/m² where it is small.", "We haven't compared a gradient at Pt1 and Pt2 with measurement, so the known error doesn't cover it.", "The remaining notes are on the crystal's structure and ground state.", "Learned potentials relaxed some other structures of this formula and put them higher, and DFT didn't calculate them, so one may still be lower."]}, "run_times": {"this_property": ["Our DFT code, r²SCAN single point with electric field gradients (9 atoms, 2,420 k-points): 2.7 min on 4 vCPUs (Intel Xeon).", "Our DFT code, r²SCAN single point with electric field gradients on a coarser k-mesh as a check (9 atoms, 1,296 k-points): 96 s on 4 vCPUs (Intel Xeon).", "Our DFT code, r²SCAN single point (9 atoms, 588 k-points): 47 s on 4 vCPUs (AMD EPYC).", "Together these used 20 vCPU-minutes."]}}